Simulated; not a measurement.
{"formula": "Ni2CrTe3", "space_group": "P2_1/m", "property": "altermagnetism and spin splitting", "method": {"name": "r²SCAN+rVV10", "program": "dft", "known_error": "Its classing of a given order agreed with a second analysis for all 137 antiferromagnets in our tests, so it is as sure as the calculated order and structure."}, "notes": ["The values leave out spin–orbit coupling.", "The remaining notes are on the crystal's structure and ground state.", "r²SCAN+rVV10 can give a metal moments that are too large, or that the real one lacks, and can choose the wrong order."], "structure": {"cell": {"a": 7.341, "b": 3.743, "c": 10.023, "beta": 106.15}, "sites": [["Ni", "2e", 0.0428, 0.25, 0.428], ["Ni", "2e", 0.5877, 0.25, 0.0855], ["Cr", "2e", 0.2122, 0.25, 0.7038], ["Te", "2e", 0.5801, 0.25, 0.8311], ["Te", "2e", 0.7256, 0.25, 0.493], ["Te", "2e", 0.945, 0.25, 0.1704]], "relaxed_in": "r²SCAN+rVV10", "starting_structure": "a calculated one from the Alexandria database"}, "values": {"is_altermagnet": false, "largest_spin_moment_within_a_sphere_μB": 2.94}, "ground_state": {"method": "r²SCAN+rVV10", "program": "dft", "energy_above_hull_meV_per_atom": 54, "magnetic_order": "antiferromagnetic"}, "notes_on_the_results": {"notes": ["In the calculated order, spins are parallel out to 2.62 Å, and opposed in all of the Cr–Ni2 pairs at 2.90 Å and in none of the Cr–Cr pairs at 3.74 Å. That leaves out the Ni atoms with smaller moments. An element's sites are numbered as they come in the structure. The real crystal's pattern can be another.", "It isn't an altermagnet, since a translation takes one spin's atoms to the other's, which makes the two spins' bands the same at every k-point. None of the orders that were searched is one."]}}